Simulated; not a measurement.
{"formula": "FePO4", "space_group": "P2_1/c", "property": "band gap", "method": {"name": "HSE06, without phonons or spin–orbit coupling", "program": "dft", "known_error": "In our tests on 44 magnetic insulators of 3d metals, HSE06 missed the measured gap, mostly an edge of absorption, by 0.7 eV on average, and was usually too wide."}, "notes": ["Whether the gap is direct is judged in the zone of the magnetic cell, which is twice as large as the crystal's primitive cell and folds its bands.", "Excitations within a partly filled d shell can absorb light far below this gap.", "The remaining notes are on the crystal's structure and ground state.", "A crystal with this formula and space group has been made, but this one began from another, predicted structure, and needn't have the same arrangement of atoms.", "r²SCAN+U can choose the wrong magnetic order, or give one to a crystal that really has none."], "caution": "The crystal's structure or ground state is in some doubt; see the notes after the results.", "values": {"band_gap_eV": 4.42, "gap_type": "direct", "least_direct_gap_eV": 4.42, "sizes_of_the_largest_moments_within_atomic_spheres_μB": {"Fe": 3.89, "O": 0.11}}, "measured": ["Measured on FePO4 (Pnma): ordered moment 4.15 μB (for Fe, at 2 K, by neutron diffraction, on a powder)."], "structure": {"cell": {"a": 5.253, "b": 10.071, "c": 9.488, "beta": 119.64}, "sites": [["Fe", "4e", 0.187, 0.178, 0.4546], ["P", "4e", 0.1416, 0.6194, 0.8352], ["O", "4e", 0.0807, 0.6554, 0.9731], ["O", "4e", 0.1046, 0.1692, 0.8279], ["O", "4e", 0.1646, 0.032, 0.3266], ["O", "4e", 0.4309, 0.685, 0.8695]], "relaxed_in": "r²SCAN+U (U = 2.5 eV on Fe)", "starting_structure": "a calculated one from the Alexandria database"}, "ground_state": {"method": "r²SCAN+U", "program": "dft", "energy_above_hull_meV_per_atom": 35, "band_gap_eV": 3.24, "magnetic_order": "antiferromagnetic"}, "notes_on_the_results": {"notes": ["The remaining notes are on the crystal's structure and ground state.", "The crystal lies 35 meV per atom above another structure of this formula, one from the Materials Project in space group P-1.", "Another structure of this formula, a measured one (COD 1518115) in space group P3_121, lies 19 meV per atom below the crystal."]}, "run_times": {"this_property": ["HSE06 single point with band energies (48 atoms, 6 k-points, bands at 6 k-points, spin-polarised): 66 s on 32 vCPUs (Intel Xeon)."]}}